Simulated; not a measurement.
{"formula": "Ba2InF8", "space_group": "C2/m", "property": "magnetic ground state among collinear orders", "method": {"name": "r²SCAN", "program": "dft", "known_error": "On insulators without a U in our tests, it told rightly whether a magnet has a net moment or is an antiferromagnet in 124 of 135, missed measured ordered moments by 0.4 μB on average, and gave an order to 9 of 22 that really have none. Its competing phases and elements may have used any of our builds. Put on one zero, their energies agreed within 0.13 meV per atom in nine of ten, but about one magnetic run in fifty ended in another state."}, "notes": ["The moments are spins alone, and a site's is that within a sphere whose radius is about 0.4 of its atom's shortest bond.", "A label such as F4 counts that element's sites, in the structure's order.", "Where the moments lie on non-metals, the gap in r²SCAN can be far narrower than a hybrid functional's."], "caution": "Some of these results are doubtful; see the notes after them.", "structure": {"cell": {"a": 14.996, "b": 4.425, "c": 5.378, "beta": 110.53}, "sites": [["Ba", "4i", 0.3234, 0, 0.3125], ["In", "2a", 0, 0, 0], ["F", "4i", 0.0862, 0, 0.3895], ["F", "4i", 0.1253, 0, 0.9263], ["F", "4i", 0.2803, 0, 0.7496], ["F", "4i", 0.4959, 0, 0.1762]], "relaxed_in": "r²SCAN", "starting_structure": "a calculated one from the Alexandria database"}, "values": {"magnetic_order": "ferromagnetic", "kind_of_order_is_decided_in_this_method": false, "net_moment_μB_per_formula_unit": 1.0, "magnetisation_T": 0.07, "site_moments_μB": {"F4": 0.46}, "list_of_orders": [{"order": "spins opposed in all of the F4–F4 pairs at 3.44 Å, none at 4.43 Å and all at 7.29 Å", "energy_meV_per_magnetic_atom": -0.3}, {"order": "spins opposed in all of the F4–F4 pairs at 3.44 Å, none at 4.43 Å and none at 7.29 Å", "energy_meV_per_magnetic_atom": -0.3}, {"order": "spins opposed in all of the F4–F4 pairs at 3.44 Å, all at 4.43 Å and half at 7.29 Å", "energy_meV_per_magnetic_atom": -0.2}, {"order": "parallel spins", "energy_meV_per_magnetic_atom": 0}]}, "ground_state": {"method": "r²SCAN", "program": "dft", "energy_above_hull_meV_per_atom": 98}, "notes_on_the_results": {"notes": ["By their coarse meshes of k-points, the list's energies can be several meV off.", "The lowest orders that were compared lie within 1 meV per magnetic atom of each other, so in this method the crystal would order only below about 10 K, if at all, unless other pairs of spins couple more strongly.", "The magnetic order is undecided, since the lowest states are too close to rank with confidence. One of them has opposed spins and no net moment, and the values are for another.", "No state is clearly lower than this one, of those found from 18 collinear starts. The list's distances and energies, per magnetic atom, are from rougher runs with fewer k-points, on the structure relaxed from parallel spins. With the full k-points, and relaxed only where that promised a gain, the best other state lies 0.3 meV per magnetic atom lower. That is so slight that parallel spins are shown by convention. The gap depends on the order: in r²SCAN and on the same k-points, another state, with opposed spins and no net moment, has a gap that is 0.13 eV wider. The list leaves out further states, from 0.0 up. The atoms that count as magnetic here are 1/4 of the F."]}}